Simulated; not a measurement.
{"material": "amorphous SiO₂/largely crystalline HfO₂ with an oxide layer of 50% Ba and 50% Bi", "family": "dipole layers between amorphous silica and largely crystalline hafnia", "design": {"dopant": "Ba", "codopant": "Bi", "share": 50}, "added_cations_1e14_per_cm2": {"Ba": 3.63, "Bi": 3.63}, "method": "Learned potentials made this structure. NEP89 quenched the two films, and PET-MAD relaxed them, and then, with every mass set to 25 u, melted the middle of the stack at 5000 K, held it at 3200 K for 4.5 ps, cooled it to 1400 K in 9 ps and then to 100 K, and relaxed it. r²SCAN at 500 eV (PAW, Γ point, dipole correction) then relaxed it for up to 12 steps, towards 0.12 eV/Å. Atoms tagged 0 stayed where the potentials put them, and those tagged 2 moved as one body. The undoped stacks' and crystalline oxides' values were calculated beforehand in the DFT code, with the same PAW files. A threshold shift is the vacuum step of a blank, which is the same stack with a layer of HfO₂, less this stack's.", "check_against_measurements": "This method missed its check: for six elements, differences between mean shifts were 0.32 V off, where 0.25 was allowed and predicting no change gives 0.44. That supports a large change's direction, and not its size. The other quantities are unchecked. No measured shift was compared for Ba. No measured shift was compared for Bi.", "limits": "There is no silicon channel, gate metal or fixed charge, and the layer was put at the interface by hand. The potentials have no explicit long-range electrostatics. PET-MAD's energies favour large dipoles more than r²SCAN's do, so it probably exaggerates differences between layers. The slab's free faces can set its gap. The melt's height is fixed by an assumed volume for each oxide, which the added thickness mostly repeats.", "note": "This is one small glass. Its step scatters from glass to glass by 0.6 to 1.2 V, depending on the layer, so only the mean of many is a prediction. A state's shares are as the DFT code divides it among the atoms, and another division would give other shares.", "zero_of_the_shifts": "The blank only adds HfO₂ to HfO₂, which should shift nothing, yet its vacuum step lies 0.26 ± 0.05 V from that of the stack with no layer, for an unknown cause. So the zero of these shifts is unsure by about that much, and those from the blank were mostly more negative than the measured ones.", "threshold_shift_of_all_cells_V": {"mean": -1.156, "standard_error": 0.077, "cells": 127, "mean_from_the_stack_with_no_layer": -0.893}, "r2SCAN": {"vacuum_step_hafnia_less_silica_eV": -1.039, "slab_gap_eV": 3.531, "highest_filled_state_shares": {"Si": 0.01, "O": 0.78, "Hf": 0.02, "Ba": 0.02, "Bi": 0.17}, "lowest_empty_state_shares": {"Si": 0.0, "O": 0.43, "Hf": 0.08, "Ba": 0.01, "Bi": 0.48}, "threshold_shift_V": -0.365, "largest_force_left_eV_per_angstrom": 1.135, "dopants": {"Ba": {"effective_coordination_number": 5.78, "oxygen_bond_angstrom": 2.71, "share_of_its_oxygens_on_Si": 0.67, "share_of_its_oxygens_on_Hf": 0.52}, "Bi": {"effective_coordination_number": 4.01, "oxygen_bond_angstrom": 2.235, "share_of_its_oxygens_on_Si": 0.11, "share_of_its_oxygens_on_Hf": 0.83}}, "Si_O_Si_bridges": 43, "oxygens_on_one_Si": 11, "O_O_bonds": 0}, "structure_from_the_learned_potentials": {"cell_angstrom": [10.5, 10.5, 30.0], "elements": "Si O Si O O Si Si O Si O O O O Si O Si O O O O Si O Si O O Si Si Si O O O O Si O O Si O O O Si O O O Si O Si O O O O O O O Si Si O O O O O O O Si Si Si O Si O O Si O O O Hf O O O Hf Hf O Hf O O O O O O O O O O Hf O O O Hf O O O Hf O O O O O Hf O O O Hf O Hf O Hf Hf O Hf O O O O O Hf Hf O Hf Hf O O O Hf O Hf Hf O O Hf O O O Hf O Hf Hf O O O Ba Bi O Ba O O O Ba Ba O O Bi Bi Bi O", "tags": "000011000110111111111010000111101010110101001101010011001110000000001100122111212212122122211111112122112221221221221211122211112212211221222111111111111111111111", "positions_angstrom": [[4.75, 7.036, 8.831], [2.42, 5.132, 6.085], [0.911, 1.338, 6.35], [9.968, 1.146, 5.581], [8.146, 0.692, 12.239], [7.192, 5.525, 9.504], [4.015, 5.354, 6.462], [6.361, 6.863, 9.041], [9.177, 10.267, 6.014], [10.083, 7.78, 9.937], [7.8, 8.755, 11.051], [8.077, 5.046, 8.183], [0.678, 2.315, 12.334], [4.567, 0.692, 11.186], [6.084, 4.418, 10.058], [8.933, 7.531, 11.078], [3.32, 4.319, 10.257], [7.481, 5.696, 13.733], [4.582, 0.649, 9.561], [1.925, 8.879, 9.751], [1.882, 4.716, 9.598], [4.184, 5.686, 8.071], [2.968, 8.64, 10.963], [8.884, 2.545, 8.296], [4.571, 6.675, 5.674], [6.017, 2.934, 6.438], [1.333, 4.062, 6.678], [7.27, 9.812, 12.169], [2.52, 7.877, 12.316], [10.216, 1.356, 15.864], [3.301, 10.19, 11.494], [9.097, 10.41, 7.654], [10.331, 3.5, 11.759], [2.568, 8.235, 5.694], [4.697, 2.324, 11.459], [8.727, 3.839, 7.322], [9.442, 7.535, 12.627], [7.055, 1.348, 9.937], [7.56, 3.459, 6.233], [8.805, 4.824, 14.15], [10.188, 4.301, 6.685], [0.904, 9.263, 18.435], [1.618, 2.688, 5.844], [0.97, 7.788, 9.046], [1.68, 6.313, 9.237], [8.388, 1.531, 10.861], [4.386, 8.223, 7.77], [8.843, 3.039, 11.162], [6.209, 0.022, 7.689], [9.616, 0.783, 10.087], [0.701, 8.116, 7.512], [10.209, 9.089, 5.493], [0.657, 4.353, 10.608], [4.748, 3.968, 10.977], [6.171, 10.5, 6.059], [0.667, 1.459, 7.949], [8.175, 6.125, 10.661], [4.858, 4.794, 12.317], [4.18, 7.655, 10.291], [5.818, 1.536, 5.598], [7.659, 10.104, 5.484], [1.819, 3.884, 8.2], [4.148, 8.184, 6.148], [5.887, 1.155, 8.799], [1.2, 8.951, 6.208], [4.926, 4.071, 6.045], [9.696, 1.158, 8.54], [5.078, 9.391, 5.558], [9.887, 4.577, 12.924], [4.307, 0.603, 15.7], [1.77, 10.483, 6.219], [5.759, 2.565, 8.008], [1.264, 4.191, 15.914], [4.33, 2.504, 24.092], [0.33, 9.508, 22.504], [7.0, 4.284, 20.884], [6.752, 9.201, 18.213], [2.712, 5.455, 16.447], [6.996, 7.754, 22.989], [3.65, 9.358, 18.632], [4.333, 6.002, 24.091], [3.187, 0.754, 24.514], [9.626, 6.005, 15.0], [5.629, 7.752, 24.462], [9.222, 6.829, 17.976], [0.332, 6.006, 22.503], [5.58, 9.506, 22.505], [3.996, 1.505, 19.007], [0.377, 4.254, 24.458], [8.106, 2.504, 22.7], [8.108, 6.004, 22.698], [5.009, 2.938, 18.138], [9.557, 0.989, 20.267], [4.166, 4.12, 16.719], [7.289, 9.128, 13.625], [5.538, 5.773, 20.308], [4.059, 1.136, 14.211], [3.254, 5.769, 14.544], [8.436, 4.254, 24.511], [2.722, 7.682, 19.151], [5.578, 2.505, 22.505], [3.188, 7.755, 24.513], [6.296, 6.504, 18.554], [1.393, 6.349, 18.241], [0.327, 2.503, 22.501], [9.582, 2.503, 24.088], [3.186, 4.255, 24.516], [1.443, 7.278, 15.658], [5.628, 4.253, 24.461], [9.584, 9.503, 24.092], [1.659, 0.622, 20.679], [9.581, 6.003, 24.089], [0.38, 0.755, 24.461], [7.838, 2.526, 20.235], [1.745, 4.254, 22.988], [2.858, 9.505, 22.701], [5.41, 8.082, 17.045], [5.58, 6.004, 22.504], [1.433, 7.872, 20.77], [3.771, 7.003, 17.384], [1.486, 4.264, 20.82], [8.438, 0.756, 24.516], [4.332, 9.504, 24.09], [6.995, 0.754, 22.99], [9.356, 8.706, 15.785], [0.137, 7.828, 17.059], [8.286, 7.524, 14.507], [9.269, 8.271, 20.281], [2.855, 2.505, 22.703], [2.859, 6.003, 22.702], [2.426, 0.536, 18.372], [5.628, 0.756, 24.463], [1.745, 0.753, 22.986], [7.801, 7.726, 19.056], [6.622, 7.403, 15.689], [8.107, 9.504, 22.708], [1.747, 7.754, 22.987], [9.524, 3.639, 19.883], [8.438, 7.751, 24.515], [0.379, 7.755, 24.46], [6.994, 4.254, 22.987], [4.571, 4.329, 19.483], [0.071, 9.682, 20.433], [0.61, 2.458, 20.305], [4.107, 7.166, 20.361], [5.383, 1.604, 16.433], [8.447, 3.515, 15.01], [5.062, 7.123, 13.125], [0.083, 5.814, 20.221], [2.837, 0.596, 16.455], [7.846, 0.484, 15.838], [4.914, 9.582, 15.832], [5.751, 10.289, 11.852], [6.966, 2.598, 18.511], [5.31, 3.504, 14.402], [1.421, 0.71, 13.948], [6.892, 0.782, 20.86], [6.719, 7.79, 20.827], [1.29, 6.404, 13.697], [10.123, 3.195, 16.737], [5.474, 9.749, 20.304], [1.164, 2.145, 18.425]]}, "structure_after_r2SCAN": {"cell_angstrom": [10.5, 10.5, 30.0], "elements": "Si O Si O O Si Si O Si O O O O Si O Si O O O O Si O Si O O Si Si Si O O O O Si O O Si O O O Si O O O Si O Si O O O O O O O Si Si O O O O O O O Si Si Si O Si O O Si O O O Hf O O O Hf Hf O Hf O O O O O O O O O O Hf O O O Hf O O O Hf O O O O O Hf O O O Hf O Hf O Hf Hf O Hf O O O O O Hf Hf O Hf Hf O O O Hf O Hf Hf O O Hf O O O Hf O Hf Hf O O O Ba Bi O Ba O O O Ba Ba O O Bi Bi Bi O", "tags": "000011000110111111111010000111101010110101001101010011001110000000001100122111212212122122211111112122112221221221221211122211112212211221222111111111111111111111", "positions_angstrom": [[4.75, 7.036, 8.831], [2.42, 5.132, 6.085], [0.911, 1.338, 6.35], [9.968, 1.146, 5.581], [8.193, 0.672, 12.212], [7.194, 5.518, 9.476], [4.015, 5.354, 6.462], [6.361, 6.863, 9.041], [9.177, 10.267, 6.014], [10.095, 7.75, 9.906], [7.876, 8.719, 10.998], [8.077, 5.046, 8.183], [0.81, 2.188, 12.112], [4.61, 0.747, 11.469], [6.113, 4.389, 9.951], [8.96, 7.48, 11.032], [3.339, 4.334, 10.268], [7.646, 5.511, 13.524], [4.671, 0.768, 9.755], [1.918, 8.925, 9.666], [1.916, 4.725, 9.578], [4.184, 5.686, 8.071], [2.991, 8.719, 10.837], [8.884, 2.545, 8.296], [4.571, 6.675, 5.674], [6.017, 2.934, 6.438], [1.333, 4.062, 6.678], [7.357, 9.774, 12.114], [2.489, 7.996, 12.199], [10.332, 1.033, 15.538], [3.305, 10.203, 11.391], [9.097, 10.41, 7.654], [10.436, 3.404, 11.671], [2.568, 8.235, 5.694], [4.859, 2.443, 11.52], [8.727, 3.839, 7.322], [9.512, 7.455, 12.564], [7.137, 1.337, 9.874], [7.56, 3.459, 6.233], [8.925, 4.643, 14.004], [10.188, 4.301, 6.685], [1.142, 9.01, 17.885], [1.618, 2.688, 5.844], [0.97, 7.788, 9.046], [1.722, 6.333, 9.258], [8.421, 1.513, 10.829], [4.386, 8.223, 7.77], [8.894, 3.011, 11.172], [6.209, 0.022, 7.689], [9.662, 0.763, 10.081], [0.701, 8.116, 7.512], [10.209, 9.089, 5.493], [0.667, 4.35, 10.541], [4.813, 4.016, 10.928], [6.171, 10.5, 6.059], [0.667, 1.459, 7.949], [8.177, 6.097, 10.64], [5.006, 4.978, 12.159], [4.163, 7.662, 10.255], [5.818, 1.536, 5.598], [7.659, 10.104, 5.484], [1.819, 3.884, 8.2], [4.148, 8.184, 6.148], [5.887, 1.155, 8.799], [1.2, 8.951, 6.208], [4.926, 4.071, 6.045], [9.696, 1.158, 8.54], [5.078, 9.391, 5.558], [10.105, 4.447, 12.888], [4.453, 0.38, 14.936], [1.77, 10.483, 6.219], [5.759, 2.565, 8.008], [1.32, 3.895, 15.475], [4.514, 2.161, 23.474], [0.513, 9.165, 21.885], [7.187, 3.964, 20.264], [6.608, 9.04, 17.772], [2.825, 5.053, 15.957], [7.18, 7.411, 22.371], [3.776, 9.025, 17.917], [4.516, 5.66, 23.473], [3.37, 0.412, 23.896], [9.599, 5.797, 14.993], [5.812, 7.41, 23.843], [9.238, 6.294, 17.738], [0.516, 5.663, 21.885], [5.764, 9.164, 21.887], [4.214, 1.038, 18.356], [0.561, 3.911, 23.84], [8.29, 2.161, 22.082], [8.292, 5.662, 22.08], [5.153, 2.595, 17.549], [9.759, 0.768, 19.6], [4.292, 3.758, 16.146], [7.455, 9.082, 13.566], [5.659, 5.53, 19.704], [4.213, 0.933, 13.414], [3.248, 5.657, 14.163], [8.62, 3.911, 23.893], [2.754, 7.397, 18.536], [5.761, 2.162, 21.887], [3.372, 7.412, 23.895], [6.218, 6.361, 17.889], [1.439, 6.027, 17.633], [0.51, 2.16, 21.882], [9.765, 2.16, 23.47], [3.369, 3.912, 23.898], [1.307, 7.336, 15.014], [5.811, 3.91, 23.843], [9.768, 9.16, 23.474], [1.88, 0.33, 20.073], [9.765, 5.66, 23.47], [0.564, 0.412, 23.842], [8.038, 2.245, 19.637], [1.928, 3.912, 22.369], [3.042, 9.162, 22.083], [5.307, 7.896, 16.588], [5.764, 5.661, 21.886], [1.462, 7.529, 20.149], [3.744, 6.688, 16.805], [1.652, 3.959, 20.201], [8.622, 0.413, 23.898], [4.516, 9.162, 23.472], [7.178, 0.411, 22.372], [9.058, 8.294, 15.929], [0.085, 7.211, 16.547], [8.27, 7.352, 14.339], [9.212, 8.454, 19.453], [3.039, 2.162, 22.084], [3.043, 5.66, 22.083], [2.522, 0.172, 17.616], [5.812, 0.413, 23.844], [1.928, 0.411, 22.368], [7.827, 7.502, 18.446], [6.491, 7.156, 15.244], [8.29, 9.162, 22.089], [1.93, 7.411, 22.369], [9.734, 3.333, 19.268], [8.621, 7.409, 23.897], [0.563, 7.413, 23.841], [7.178, 3.911, 22.369], [4.8, 3.943, 18.886], [0.276, 9.411, 19.803], [0.844, 2.143, 19.721], [4.154, 6.813, 19.726], [5.521, 1.349, 15.685], [8.535, 3.292, 14.764], [5.098, 7.283, 12.921], [0.115, 5.444, 19.684], [2.989, 0.46, 15.725], [7.964, 0.254, 15.866], [4.904, 9.325, 15.138], [5.841, 10.161, 11.78], [7.135, 2.237, 17.891], [5.798, 3.48, 14.021], [1.302, 0.305, 13.512], [7.05, 0.516, 20.219], [7.042, 7.16, 20.23], [1.446, 6.342, 13.184], [10.261, 2.89, 16.392], [5.409, 9.815, 19.635], [1.466, 1.885, 17.841]]}, "run_times": ["melt and quench of 2 cells with the learned potential PET-MAD, 64 runs (162 atoms): 2,281 to 5,493 s each on 4 vCPUs (AMD EPYC, Intel Xeon).", "r²SCAN relaxation, 128 runs (162 atoms): 98 to 1,058 s each on 16 vCPUs (AMD EPYC, Intel Xeon).", "HSE06 single point, 4 runs (162 atoms): 398 to 1,083 s each on 16 vCPUs (AMD EPYC, Intel Xeon)."]}